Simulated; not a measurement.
{"formula": "BaZrSi2O7", "space_group": "P2_1/c", "property": "surface energy and band edges", "of": {"face": "(1 0 0)", "termination": "O, with O at 0.92 Å and Si at 1.15 Å beneath it as cut"}, "method": {"name": "r²SCAN on a slab, with HSE06 for the band edges that are marked so", "program": "dft", "known_error": "In our tests on ten faces, ionisation energies were on average 0.4 eV off in HSE06 and 0.8 in r²SCAN, and up to 1.1 and 1.7 too low (MgO), and seven faces' affinities 0.3 and 0.4 eV off on average, and up to 0.9 and 1.2; the surface energy is untested."}, "notes": ["The band edges are the crystal's own, and leave out the face's states in the gap.", "The cut breaks 4.8 Ba–O (2.75 Å) and 4.8 Zr–O (2.08 Å) bonds per nm², for the two new faces together.", "The slab is bare and stoichiometric. A learned potential (PET-OMat) chose its cut and starting positions, from which r²SCAN relaxed it, with its middle held. A reconstruction may have been missed.", "The remaining notes are on the crystal's structure and ground state.", "The gap in r²SCAN is typically 20 to 30% too narrow, by our tests."], "values": {"surface_energy_J_per_m2": 0.91, "ionisation_energy_eV": 7.28, "electron_affinity_eV": 1.81, "ionisation_energy_hse06_eV": 8.07, "electron_affinity_hse06_eV": 1.4, "gap_at_face_eV": 4.64, "filled_surface_states_above_valence_top_eV": 0.83, "tensile_surface_stress_averaged_over_directions_N_per_m": 1.1, "outer_atoms_move_out_from_slab_middle_A": {"O": -0.11}}, "structure": {"cell": {"a": 7.942, "b": 8.282, "c": 10.142, "beta": 111.84}, "sites": [["Ba", "4e", 0.2199, 0.0251, 0.1995], ["Zr", "4e", 0.2432, 0.0131, 0.7539], ["Si", "4e", 0.1752, 0.7114, 0.9589], ["Si", "4e", 0.4452, 0.2448, 0.5454], ["O", "4e", 0.0191, 0.6014, 0.8463], ["O", "4e", 0.1443, 0.5996, 0.4082], ["O", "4e", 0.1879, 0.6946, 0.1209], ["O", "4e", 0.3134, 0.2216, 0.8833], ["O", "4e", 0.3441, 0.1358, 0.6258], ["O", "4e", 0.3673, 0.6504, 0.9451], ["O", "4e", 0.4934, 0.5877, 0.3671]], "relaxed_in": "r²SCAN", "starting_structure": "a guess, made by putting other elements into another crystal's structure, and relaxing or resizing it with learned potentials", "slab": {"atoms": 132, "thickness_A": 22.1, "surface_cell": {"a": 8.28, "b": 10.14, "gamma": 90.0}}}, "ground_state": {"method": "r²SCAN", "program": "dft", "energy_above_hull_meV_per_atom": 0, "magnetic_order": "none"}, "run_times": {"this_property": ["The learned potential PET-OMat, first guess at the structure, which DFT may not use (44 atoms): 13 s on 4 vCPUs (AMD EPYC).", "The learned potential PET-OMat, screening and relaxations of candidate slabs, 4 runs: from 3.1 min (at most 128 atoms, 1 face) to 18 min (at most 200 atoms, 8 faces) on 16 vCPUs, summing to 32 min.", "r²SCAN relaxation in a fixed cell, 7 runs (cell with vacuum): from 34 s (88 atoms, 4 k-points, 7 steps) to 2.8 min (132 atoms, 6 k-points, 8 steps) on 16 vCPUs, summing to 8.4 min.", "r²SCAN single point, 12 runs: from 6 s (44 atoms, 3×3×3 k-mesh) to 51 s (88 atoms, 4 k-points, cell with vacuum) on 16 vCPUs, summing to 5.9 min.", "r²SCAN single point with band energies, 4 runs: from 9 s (44 atoms, 18 k-points, bands at 1 k-point) to 2.5 min (132 atoms, 9 k-points, bands at 20 k-points, cell with vacuum) on 16 vCPUs (AMD EPYC), summing to 5.8 min.", "r²SCAN single point with band energies (44 atoms, 12 k-points, bands at 1 k-point): 18 s on 4 vCPUs (AMD EPYC).", "HSE06 single point with band energies (44 atoms, 12 k-points, bands at 2 k-points): 28 s on 16 vCPUs (AMD EPYC).", "HSE06 single point, 2 runs (88 atoms, 4 k-points, cell with vacuum): 98 s to 2.8 min each on 16 vCPUs.", "Together these used 15 vCPU-hours.", "These runs were for 4 cuts of its faces together."]}}